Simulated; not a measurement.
{"formula": "Ni3Zn2P", "space_group": "R-3m", "property": "optical response and colour of a metal", "method": {"name": "r²SCAN", "program": "dft", "known_error": "In our tests on 21 metals, its reflectance near 633 nm missed the measured one by 4 percentage points in the median, but by 19 to 28 in copper, TiN and AuAl₂, and in an earlier test by 38 in VN."}, "notes": ["The spectrum is that of independent particles, without local fields or spin–orbit coupling. The free electrons' damping isn't calculated, but taken as 0.1 eV. The transitions between bands are smeared by 0.1 eV, and their lifetimes, which would smooth peaks and dips, are left out.", "A reflectance is a flat surface's at normal incidence, and the colour is that of its mirror reflection in daylight. They and ε are means over polarisations. The film is free-standing and has that mean ε, and the sunlight is AM1.5G. The sphere is far smaller than the wavelength, and a value for a range is a mean over photon energy.", "The lowest plasmon is taken as the first energy at which ε₁ rises through zero with an ε₂ under 2, or under 5 if that zero is sharp. The strongest peak of energy loss can lie far higher. Over 8 eV ε₁ often grazes zero, so the plasmon can be many eV wide, and another zero could have counted. Its energy hasn't been tested against measurement."], "structure": {"cell": {"a": 4.91, "c": 10.178}, "sites": [["Ni", "9d", 0.5, 0, 0.5], ["Zn", "6c", 0, 0, 0.3773], ["P", "3a", 0, 0, 0]], "relaxed_in": "r²SCAN", "starting_structure": "a calculated one from the Alexandria database"}, "values": {"unscreened_plasma_energy_of_free_electrons_eV": 4.65, "least_unscreened_plasma_energy_over_polarisations_eV": 3.52, "polarisation_of_plasmon_and_onset": "along c", "lowest_plasmon_eV": 19.44, "interband_onset_eV": null, "reflectance_percent": {"450 nm": 46, "550 nm": 54, "633 nm": 60, "650 nm": 60}, "permittivity_at_633_nm": {"ε1": -6.5, "ε2": 20}, "interband_ε2": {"0.5 eV": 31, "0.75 eV": 30, "1 eV": 31, "1.25 eV": 34, "1.5 eV": 30, "2 eV": 18, "3 eV": 12, "5 eV": 9.7}, "plasmonic_quality_−ε1/ε2_at_633_nm": 0.33, "colour_CIELAB": {"L*": 79, "a*": 2, "b*": 8, "C*": 8}, "sunlight_absorbed_by_an_opaque_piece_percent": 41, "daylight_through_a_10_nm_film_percent": 29, "width_of_hyperbolic_range_eV": 0.0, "absorption_of_a_small_sphere_in_water_um2_per_um3": {"400 to 700 nm": 18, "700 to 1350 nm": 4.3}, "mean_interband_ε2_from_800_to_2500_nm": 31}, "ground_state": {"method": "r²SCAN", "program": "dft", "energy_above_hull_meV_per_atom": 45, "magnetic_order": "none"}, "notes_on_the_results": {"notes": ["The free electrons' plasma energy is 4.65 eV (3.5 across c and 6.3 along c). The plasmon is given for light polarised along c, where the crystal conducts best. That polarisation's ε₁ first rises through zero at 4.30 eV, but with an ε₂ of 7.1 that is too damped to count as a plasmon. The lowest zero that is sharp, or has little loss, is the plasmon at 19.44 eV.", "Up to 8 eV, the mean ε₂ of the transitions between bands has a local peak of 10 at 5.4 eV. For light polarised along c, the ε₂ of the transitions between bands is already over 1 at 0.3 eV, the lowest energy that is looked at, so no onset is given. A clear window, in which it stays under 1 just above the plasmon, is looked for only where the plasmon lies under 5 eV.", "At 633 nm, by axis, ε is −3.5 + 18i across c and −13 + 23i along c. Depending on the polarisation, it reflects 56% across c and 68% along c, a contrast of 11 points by the unrounded values.", "The absorption of a small sphere of it in water has no strong, clear peak between 0.5 and 5 eV, but rises to 44 μm² per μm³ by 5 eV. The sphere's plasmon needs ε₁ near −3.5 and a small ε₂.", "From 2.28 eV to 4.29 eV, ε₁ is negative for one polarisation and positive for another, and that is the widest of several such stretches. But to count as hyperbolic it has to be larger in size than ε₂ in both, and no such range is 0.05 eV wide. Within that stretch it comes nearest at 2.96 eV, where ε is 2.8 + 12i across c and −2.7 + 11i along c."]}, "run_times": {"this_property": ["r²SCAN single point with independent-particle optics (6 atoms, 10×10×10 k-mesh, 82 bands, k·p interpolation between the k-points): 53 s on 4 vCPUs (AMD EPYC)."]}}